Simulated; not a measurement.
{"formula": "MnHCO3", "space_group": "P2_1/c", "property": "effective masses", "method": {"name": "r²SCAN+U+rVV10 without spin–orbit coupling or phonons, as the bare bands' conductivity masses, averaged over each edge's carriers at 300 K", "program": "The DFT code and BoltzTraP2 26.3.1"}, "notes": ["A carrier's mass is the harmonic mean over directions.", "The distance to the next band is the least at one k-point, among the states within 0.1 eV of the edge.", "The moments are held in their order, which a real crystal may have lost at 300 K. Another order, even of nearly the same energy, can halve or double a heavy mass.", "Values are capped at 50 mₑ. A heavier mass is only rough, and the interpolation's noise can make it far too light.", "These masses can depend strongly on the U, and with the same U two codes differed by a quarter in one of our tests. Real carriers in such a crystal may hop as small polarons, which are left out.", "The remaining notes are on the crystal's structure and ground state.", "In our tests on oxides of divalent Mn or Ni, the gap in r²SCAN with a U was mostly too narrow, by up to 1.8 eV.", "r²SCAN+U+rVV10 can choose the wrong magnetic order, or give one to a crystal that really has none."], "caution": "Some of these results are doubtful; see the notes after them.", "values": {"electron_mass_mₑ": 6.7, "electron_masses_by_direction_mₑ": {"along a": 3.6, "normal to the ab plane": 9.8, "along b": 14}, "electron_density_of_states_mass_mₑ": 5.6, "effective_density_of_conduction_states_at_300_K_per_cm3": 3.3e+20, "distance_to_the_next_conduction_band_of_its_spin_eV": 0.0, "hole_mass_mₑ": 34, "hole_masses_by_direction_mₑ": {"along c": 17, "along b": 37, "normal to the bc plane": "over 50"}, "hole_density_of_states_mass_mₑ": 13, "effective_density_of_valence_states_at_300_K_per_cm3": 1.1e+21, "distance_to_the_next_valence_band_of_its_spin_eV": 0.0}, "structure": {"cell": {"a": 10.723, "b": 5.689, "c": 13.759, "beta": 119.48}, "sites": [["Mn", "4e", 0.039, 0.228, 0.2018], ["Mn", "4e", 0.2881, 0.7402, 0.3003], ["Mn", "4e", 0.3721, 0.221, 0.7046], ["H", "4e", 0.1306, 0.5255, 0.112], ["H", "4e", 0.1839, 0.4931, 0.8908], ["H", "4e", 0.4757, 0.0011, 0.1149], ["C", "4e", 0.1604, 0.576, 0.5423], ["C", "4e", 0.1841, 0.1087, 0.9705], ["C", "4e", 0.4948, 0.5984, 0.037], ["O", "4e", 0.0739, 0.7382, 0.4927], ["O", "4e", 0.1213, 0.0671, 0.8674], ["O", "4e", 0.1333, 0.5573, 0.8156], ["O", "4e", 0.1806, 0.0422, 0.6866], ["O", "4e", 0.2302, 0.5443, 0.6467], ["O", "4e", 0.2614, 0.2167, 0.5177], ["O", "4e", 0.412, 0.7328, 0.4901], ["O", "4e", 0.4277, 0.0703, 0.3591], ["O", "4e", 0.4739, 0.5694, 0.3107]], "relaxed_in": "r²SCAN+U+rVV10 (U = 1.7 eV on Mn)", "starting_structure": "a measured one from the Crystallography Open Database"}, "ground_state": {"method": "r²SCAN+U+rVV10", "program": "dft", "energy_above_hull_meV_per_atom": 72, "magnetic_order": "antiferromagnetic"}, "notes_on_the_results": {"notes": ["Holes: 17.1 mₑ along c, 36.8 along b and 480 normal to the bc plane, with a harmonic mean of 34.2. Their density-of-states mass, with all bands and valleys, is 12.5 mₑ. At the edge's own wavevector, the next band of its spin lies 0.08 eV lower. Among the states within 0.1 eV of the edge, that vertical distance falls to zero.", "The magnetic cell is twice as large as the crystal's primitive cell. That folds the bands, so the next band can be the same one, brought from another wavevector.", "A check of the slopes at some points suggests that the interpolation makes the holes about 8% too light."], "on_the_method": {"known_error": "We have no test on magnets or on bands as narrow as its electrons' and holes', whose masses depend strongly on the functional and the U, and whose real carriers often hop as small polarons."}}, "run_times": {"this_property": ["r²SCAN+U+rVV10 single point with band energies, 12 runs (144 atoms, 30 k-points, spin-polarised): from 45 s (bands at 1 k-point) to 14 min (bands at 112 k-points) on 16 vCPUs, summing to 85 min.", "BoltzTraP2, band interpolation and Boltzmann transport (144 atoms, 40 bands, 312 irreducible k-points): 13 s on 4 vCPUs (AMD EPYC).", "Together these used 23 vCPU-hours."]}}